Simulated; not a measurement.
{"formula": "Hf2ON2", "space_group": "P1", "property": "spin–orbit splittings at the band edges", "method": {"name": "r²SCAN with spin–orbit coupling", "program": "dft", "known_error": "In our tests on 11 semiconductors with no atom heavier than tellurium, r²SCAN's split-off energies were typically 5% under the measured ones (in Carrier and Wei, arXiv:cond-mat/0403409), while its gaps are usually too narrow, and its spin splittings have had only one test against measurement (Sakano et al., arXiv:1205.3005)."}, "notes": ["The bands, and so the gap, were made self-consistent with spin–orbit coupling, with no atom moved.", "Coordinates of k are in the reciprocal axes of the conventional cell.", "The remaining notes are on the crystal's structure and ground state.", "The gap in r²SCAN is typically 20 to 30% too narrow, by our tests."], "caution": "The crystal's structure or ground state is in some doubt; see the notes after the results.", "values": {"r²SCAN_gap_without_the_coupling_eV": 2.42, "r²SCAN_gap_with_the_coupling_eV": 2.41, "valence_top_at": "near k = (−0.5, 0.46, 0.46)", "conduction_bottom_at": "Γ", "valence_spin_splitting_meV": 10, "valence_spin_splitting_coefficient_α_eV_Å": 0.11, "conduction_spin_splitting_meV": 0, "conduction_spin_splitting_coefficient_α_eV_Å": 0.05}, "structure": {"cell": {"a": 8.684, "b": 8.703, "c": 8.708, "alpha": 109.33, "beta": 109.51, "gamma": 109.39}, "sites": [["Hf", "1a", 0, 0, 0], ["Hf", "1a", 0.0101, 0.5, 0.5016], ["Hf", "1a", 0.036, 0.2511, 0.7815], ["Hf", "1a", 0.2265, 0.4716, 0.2614], ["Hf", "1a", 0.2621, 0.2144, 0.4668], ["Hf", "1a", 0.2725, 0.7152, 0.9689], ["Hf", "1a", 0.3003, 0.0375, 0.7523], ["Hf", "1a", 0.4831, 0.7432, 0.7117], ["Hf", "1a", 0.5101, 0.001, 0.4894], ["Hf", "1a", 0.5303, 0.5073, 0.0077], ["Hf", "1a", 0.5488, 0.2533, 0.2856], ["Hf", "1a", 0.7275, 0.9585, 0.2493], ["Hf", "1a", 0.7551, 0.7825, 0.5299], ["Hf", "1a", 0.7696, 0.2968, 0.0369], ["Hf", "1a", 0.7929, 0.5306, 0.7409], ["Hf", "1a", 0.9803, 0.7546, 0.2206], ["O", "1a", 0.0552, 0.9895, 0.766], ["O", "1a", 0.0639, 0.7807, 0.0134], ["O", "1a", 0.2375, 0.7772, 0.7392], ["O", "1a", 0.2675, 0.2704, 0.7287], ["O", "1a", 0.2849, 0.238, 0.2262], ["O", "1a", 0.2885, 0.5127, 0.0482], ["O", "1a", 0.5558, 0.0291, 0.7769], ["O", "1a", 0.7884, 0.2304, 0.2672], ["N", "1a", 0.0089, 0.4627, 0.7349], ["N", "1a", 0.024, 0.5448, 0.2754], ["N", "1a", 0.2409, 0.9575, 0.475], ["N", "1a", 0.2532, 0.4657, 0.5156], ["N", "1a", 0.4645, 0.9669, 0.2257], ["N", "1a", 0.4765, 0.727, 0.45], ["N", "1a", 0.5003, 0.2602, 0.0321], ["N", "1a", 0.5177, 0.7343, 0.9622], ["N", "1a", 0.5436, 0.2743, 0.5446], ["N", "1a", 0.7433, 0.4907, 0.9544], ["N", "1a", 0.7447, 0.7663, 0.7746], ["N", "1a", 0.7518, 0.7271, 0.2706], ["N", "1a", 0.7752, 0.5336, 0.4843], ["N", "1a", 0.7886, 0.047, 0.5361], ["N", "1a", 0.9653, 0.2254, 0.984], ["N", "1a", 0.9786, 0.0157, 0.2351]], "relaxed_in": "r²SCAN", "starting_structure": "a calculated one from the Materials Project"}, "ground_state": {"method": "r²SCAN", "program": "dft", "energy_above_hull_meV_per_atom": 6, "magnetic_order": "none"}, "notes_on_the_results": {"notes": ["Without the coupling, neither edge is a threefold level that lies clear of the other bands, so no split-off energy is given.", "Spins at the valence edge: the band's two branches lie 9.6 meV apart. The edge lies 0.064 Å⁻¹ from the zone-boundary point k = (−0.5, 0.5, 0.5), where time reversal makes them meet, and 3.3 meV higher than the band there. Near that point they part by 2αk, with a linear coefficient α of 0.11 eV Å along [2 2 1] and next to nothing across it. The spins keep mostly to one axis, roughly along [2 1 0]. Their component along it makes up 98% of their squared length, with each direction of k weighted by its splitting squared. Rashba's pattern makes up 25% of the spins' squared length, with the same weights.", "Spins at the conduction edge: the band's two branches lie within 1 meV of each other. Near Γ they part by 2αk, with a linear coefficient α of 0.05 eV Å roughly along [1 −1 −2] and under 0.05 across it. The spins mix Rashba's pattern with a radial one. Their component along any one axis makes up at most 66% of their squared length, with each direction of k weighted by its splitting squared. Rashba's pattern makes up 28% of the spins' squared length, with the same weights.", "The remaining notes are on the crystal's structure and ground state.", "The crystal lies 6 meV per atom above another structure of this formula, one from the Materials Project in space group P1 too but with its atoms arranged differently."]}, "run_times": {"this_property": ["r²SCAN+SOC single point with band energies (40 atoms, 3×3×3 k-mesh, with a search for the band edges over many further k-points): 13 min on 16 vCPUs (Intel Xeon)."]}}